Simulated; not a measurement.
{"formula": "CuFe2O4", "space_group": "Imma", "property": "permittivity and refractive index", "units": {}, "notes": ["The starting structure is a guess, made by putting its elements into the structure of NiFe2O4 from the Materials Project, with 14 atoms in the primitive cell.", "CuFe₂O₄ is a mostly inverse spinel, cubic when quenched and tetragonal when cooled slowly, with Cu and Fe mixed on the octahedral sites. This is an ordered model of the wholly inverse one, in Imma.", "The ground states with a U are in r²SCAN+U (U = 2.5 eV on Fe) and PBE+U (U = 3.5 eV on Fe).", "Each ground state has the lowest of a few collinear magnetic orders, which needn't be the real crystal's.", "A method without structure_from relaxed the crystal itself. Its time sums all of its runs on this crystal, with any search of magnetic orders. A method with structure_from starts from that ground state, whose runs its time leaves out, and so does one with relaxed_again_from, which then relaxes the crystal by its own method. Runs on elements and free atoms, which many crystals share, are mostly left out too. Machines differ, so like runs' times can differ severalfold. K-points are counted before symmetry."], "calculated": {"meta-GGAs": [{"method": "r²SCAN+D3, with HSE06's ε∞", "program": "dft", "structure_from": "r²SCAN+D3", "calculation": "the dielectric response", "magnetic_order_of_its_ground_state": "ferrimagnetic", "caution": "Some of these results are doubtful; see the notes after them.", "values": {"static permittivity": 17.9}, "details": {"static permittivity": "a mean over directions, with 23.7 along a, 12.8 along b and 17.1 along c of the calculated Imma cell"}, "vCPU_hours": 260, "longest_run": "HSE06 DFPT permittivity and Born charges with their ground state (14 atoms, 72 k-points, spin-polarised): 7.8 h on 32 vCPUs (Intel Xeon)", "time_is_shared_with": ["HSE06"], "notes_on_the_results": {"notes": ["D3's coefficients change steeply with this crystal's size, which may have given it a false cell, energy, modulus or magnetic order."]}}, {"method": "r²SCAN+D4, with HSE06's ε∞", "program": "dft", "structure_from": "r²SCAN+D4", "calculation": "the dielectric response", "magnetic_order_of_its_ground_state": "ferrimagnetic", "values": {"static permittivity": 18.9}, "details": {"static permittivity": "a mean over directions, with 25.3 along a, 12.9 along b and 18.6 along c of the calculated Imma cell"}, "vCPU_hours": 116, "longest_run": "HSE06 DFPT permittivity and Born charges with their ground state (14 atoms, 72 k-points, spin-polarised): 3.3 h on 32 vCPUs (AMD EPYC)", "time_is_shared_with": ["HSE06"]}, {"method": "r²SCAN+rVV10, with HSE06's ε∞", "program": "dft", "structure_from": "r²SCAN+rVV10", "calculation": "the dielectric response", "magnetic_order_of_its_ground_state": "ferrimagnetic", "values": {"static permittivity": 17.8}, "details": {"static permittivity": "a mean over directions, with 23.5 along a, 12.8 along b and 17 along c of the calculated Imma cell"}, "vCPU_hours": 117, "longest_run": "HSE06 DFPT permittivity and Born charges with their ground state (14 atoms, 72 k-points, spin-polarised): 3.3 h on 32 vCPUs (AMD EPYC)", "time_is_shared_with": ["HSE06"]}, {"method": "r²SCAN, with HSE06's ε∞", "program": "dft", "structure_from": "r²SCAN", "calculation": "the dielectric response", "magnetic_order_of_its_ground_state": "ferrimagnetic", "values": {"static permittivity": 18.3}, "details": {"static permittivity": "a mean over directions, with 24.2 along a, 12.9 along b and 17.6 along c of the calculated Imma cell"}, "vCPU_hours": 217, "longest_run": "HSE06 DFPT permittivity and Born charges with their ground state (14 atoms, 72 k-points, spin-polarised): 6.4 h on 32 vCPUs (Intel Xeon)", "time_is_shared_with": ["HSE06"]}], "functionals with a Hubbard U": [{"method": "PBE+U", "program": "dft", "structure_from": "PBE+U", "calculation": "the dielectric response", "magnetic_order_of_its_ground_state": "ferrimagnetic", "qualified_as": {"refractive index": "of the electrons alone, at long wavelengths", "birefringence": "of the electrons alone, at long wavelengths; in size"}, "caution": "Some of these results are doubtful; see the notes after them.", "values": {"static permittivity": 20.9, "electronic permittivity": 9.76, "refractive index": 3.12, "birefringence": 0.228}, "details": {"static permittivity": "a mean over directions, with 24 along a, 17.3 along b and 21.3 along c of the calculated Imma cell", "electronic permittivity": "a mean over directions, with 10.4 along a, 9.82 along b and 9.02 along c of the calculated Imma cell", "refractive index": "a mean over directions, with 3.23 along a, 3.13 along b and 3 along c of the calculated Imma cell"}, "vCPU_hours": 4.6, "longest_run": "PBE+U DFPT Γ-point phonons, permittivity and Born charges with their ground state (14 atoms, 245 k-points, 384-point k-mesh for the field's response in a reduced basis, spin-polarised): 17 min on 16 vCPUs (AMD EPYC)", "notes_on_the_results": {"notes": ["In PBE+U, whose gaps are usually too narrow, the least direct gap is only 0.62 eV, so the index and the figures that follow from it may be too large."]}}, {"method": "PBEsol+U", "program": "dft", "structure_from": "r²SCAN+U", "calculation": "the dielectric response", "magnetic_order_of_its_ground_state": "ferrimagnetic", "qualified_as": {"electronic permittivity": "on the structure from r²SCAN+U", "refractive index": "on the structure from r²SCAN+U, of the electrons alone, at long wavelengths", "birefringence": "on the structure from r²SCAN+U, of the electrons alone, at long wavelengths; in size"}, "values": {"electronic permittivity": 7.51, "refractive index": 2.74, "birefringence": 0.256}, "details": {"electronic permittivity": "a mean over directions, with 7.48 along a, 8.22 along b and 6.82 along c of the calculated Imma cell", "refractive index": "a mean over directions, with 2.74 along a, 2.87 along b and 2.61 along c of the calculated Imma cell"}, "vCPU_hours": 24, "longest_run": "r²SCAN+U finite-difference Γ-point phonons with their ground state (14 atoms, 144 k-points, spin-polarised): 15 min on 16 vCPUs (Intel Xeon)", "time_is_shared_with": ["r²SCAN+U, with PBEsol+U's ε∞"]}, {"method": "r²SCAN+U, with PBEsol+U's ε∞", "program": "dft", "structure_from": "r²SCAN+U", "calculation": "the dielectric response", "magnetic_order_of_its_ground_state": "ferrimagnetic", "values": {"static permittivity": 16.6}, "details": {"static permittivity": "a mean over directions, with 17.8 along a, 14.8 along b and 17.1 along c of the calculated Imma cell"}, "vCPU_hours": 24, "longest_run": "r²SCAN+U finite-difference Γ-point phonons with their ground state (14 atoms, 144 k-points, spin-polarised): 15 min on 16 vCPUs (Intel Xeon)", "time_is_shared_with": ["PBEsol+U"]}], "hybrid functionals": [{"method": "B3LYP", "program": "dft", "structure_from": "B3LYP", "calculation": "the dielectric response", "magnetic_order_of_its_ground_state": "ferrimagnetic", "qualified_as": {"refractive index": "of the electrons alone, at long wavelengths", "birefringence": "of the electrons alone, at long wavelengths; in size"}, "values": {"static permittivity": 18.7, "electronic permittivity": 6.09, "refractive index": 2.47, "birefringence": 0.223}, "details": {"static permittivity": "a mean over directions, with 22.9 along a, 14.3 along b and 18.9 along c of the calculated Imma cell", "electronic permittivity": "a mean over directions, with 6.31 along a, 6.52 along b and 5.44 along c of the calculated Imma cell", "refractive index": "a mean over directions, with 2.51 along a, 2.55 along b and 2.33 along c of the calculated Imma cell"}, "vCPU_hours": 71, "longest_run": "B3LYP DFPT permittivity and Born charges with their ground state (14 atoms, 72 k-points, spin-polarised): 2.0 h on 32 vCPUs (AMD EPYC)"}, {"method": "HSE06", "program": "dft", "structure_from": "HSE06", "calculation": "the dielectric response", "magnetic_order_of_its_ground_state": "ferrimagnetic", "qualified_as": {"refractive index": "of the electrons alone, at long wavelengths", "birefringence": "of the electrons alone, at long wavelengths; in size"}, "values": {"static permittivity": 15.4, "electronic permittivity": 5.45, "refractive index": 2.33, "birefringence": 0.158}, "details": {"static permittivity": "a mean over directions, with 17.2 along a, 12.8 along b and 16.2 along c of the calculated Imma cell", "electronic permittivity": "a mean over directions, with 5.59 along a, 5.75 along b and 5.02 along c of the calculated Imma cell", "refractive index": "a mean over directions, with 2.36 along a, 2.4 along b and 2.24 along c of the calculated Imma cell"}, "vCPU_hours": 77, "longest_run": "HSE06 DFPT permittivity and Born charges with their ground state (14 atoms, 72 k-points, 288-point k-mesh for the field's response in a reduced basis, 2×2×2 k-mesh for the exact exchange in that response, spin-polarised): 2.3 h on 32 vCPUs (AMD EPYC)"}, {"method": "HSE06", "program": "dft", "structure_from": "r²SCAN", "calculation": "the dielectric response", "magnetic_order_of_its_ground_state": "ferrimagnetic", "qualified_as": {"electronic permittivity": "on the structure from r²SCAN", "refractive index": "on the structure from r²SCAN, of the electrons alone, at long wavelengths", "birefringence": "on the structure from r²SCAN, of the electrons alone, at long wavelengths; in size"}, "values": {"electronic permittivity": 5.46, "refractive index": 2.34, "birefringence": 0.16}, "details": {"electronic permittivity": "a mean over directions, with 5.6 along a, 5.76 along b and 5.02 along c of the calculated Imma cell", "refractive index": "a mean over directions, with 2.37 along a, 2.4 along b and 2.24 along c of the calculated Imma cell"}, "vCPU_hours": 206, "longest_run": "HSE06 DFPT permittivity and Born charges with their ground state (14 atoms, 72 k-points, spin-polarised): 6.4 h on 32 vCPUs (Intel Xeon)", "time_is_shared_with": ["r²SCAN, with HSE06's ε∞"]}, {"method": "HSE06", "program": "dft", "structure_from": "r²SCAN+rVV10", "calculation": "the dielectric response", "magnetic_order_of_its_ground_state": "ferrimagnetic", "qualified_as": {"electronic permittivity": "on the structure from r²SCAN+rVV10", "refractive index": "on the structure from r²SCAN+rVV10, of the electrons alone, at long wavelengths", "birefringence": "on the structure from r²SCAN+rVV10, of the electrons alone, at long wavelengths; in size"}, "values": {"electronic permittivity": 5.47, "refractive index": 2.34, "birefringence": 0.16}, "details": {"electronic permittivity": "a mean over directions, with 5.61 along a, 5.77 along b and 5.03 along c of the calculated Imma cell", "refractive index": "a mean over directions, with 2.37 along a, 2.4 along b and 2.24 along c of the calculated Imma cell"}, "vCPU_hours": 105, "longest_run": "HSE06 DFPT permittivity and Born charges with their ground state (14 atoms, 72 k-points, spin-polarised): 3.3 h on 32 vCPUs (AMD EPYC)", "time_is_shared_with": ["r²SCAN+rVV10, with HSE06's ε∞"]}, {"method": "HSE06", "program": "dft", "structure_from": "r²SCAN+D3", "calculation": "the dielectric response", "magnetic_order_of_its_ground_state": "ferrimagnetic", "qualified_as": {"electronic permittivity": "on the structure from r²SCAN+D3", "refractive index": "on the structure from r²SCAN+D3, of the electrons alone, at long wavelengths", "birefringence": "on the structure from r²SCAN+D3, of the electrons alone, at long wavelengths; in size"}, "caution": "Some of these results are doubtful; see the notes after them.", "values": {"electronic permittivity": 5.47, "refractive index": 2.34, "birefringence": 0.16}, "details": {"electronic permittivity": "a mean over directions, with 5.61 along a, 5.77 along b and 5.03 along c of the calculated Imma cell", "refractive index": "a mean over directions, with 2.37 along a, 2.4 along b and 2.24 along c of the calculated Imma cell"}, "vCPU_hours": 250, "longest_run": "HSE06 DFPT permittivity and Born charges with their ground state (14 atoms, 72 k-points, spin-polarised): 7.8 h on 32 vCPUs (Intel Xeon)", "time_is_shared_with": ["r²SCAN+D3, with HSE06's ε∞"], "notes_on_the_results": {"notes": ["D3's coefficients change steeply with this crystal's size, which may have given it a false cell, energy, modulus or magnetic order."]}}, {"method": "HSE06", "program": "dft", "structure_from": "r²SCAN+D4", "calculation": "the dielectric response", "magnetic_order_of_its_ground_state": "ferrimagnetic", "qualified_as": {"electronic permittivity": "on the structure from r²SCAN+D4", "refractive index": "on the structure from r²SCAN+D4, of the electrons alone, at long wavelengths", "birefringence": "on the structure from r²SCAN+D4, of the electrons alone, at long wavelengths; in size"}, "values": {"electronic permittivity": 5.46, "refractive index": 2.34, "birefringence": 0.155}, "details": {"electronic permittivity": "a mean over directions, with 5.63 along a, 5.73 along b and 5.01 along c of the calculated Imma cell", "refractive index": "a mean over directions, with 2.37 along a, 2.39 along b and 2.24 along c of the calculated Imma cell"}, "vCPU_hours": 106, "longest_run": "HSE06 DFPT permittivity and Born charges with their ground state (14 atoms, 72 k-points, spin-polarised): 3.3 h on 32 vCPUs (AMD EPYC)", "time_is_shared_with": ["r²SCAN+D4, with HSE06's ε∞"]}, {"method": "HSE06+D3", "program": "dft", "structure_from": "HSE06+D3", "calculation": "the dielectric response", "magnetic_order_of_its_ground_state": "ferrimagnetic", "qualified_as": {"refractive index": "of the electrons alone, at long wavelengths", "birefringence": "of the electrons alone, at long wavelengths; in size"}, "caution": "Some of these results are doubtful; see the notes after them.", "values": {"static permittivity": 14.9, "electronic permittivity": 5.47, "refractive index": 2.34, "birefringence": 0.157}, "details": {"static permittivity": "a mean over directions, with 16.5 along a, 12.6 along b and 15.5 along c of the calculated Imma cell", "electronic permittivity": "a mean over directions, with 5.6 along a, 5.77 along b and 5.04 along c of the calculated Imma cell", "refractive index": "a mean over directions, with 2.37 along a, 2.4 along b and 2.24 along c of the calculated Imma cell"}, "vCPU_hours": 105, "longest_run": "HSE06 DFPT permittivity and Born charges with their ground state (14 atoms, 72 k-points, spin-polarised): 3.1 h on 32 vCPUs (AMD EPYC)", "notes_on_the_results": {"notes": ["D3's coefficients change steeply with this crystal's size, which may have given it a false cell, energy, modulus or magnetic order."]}}, {"method": "HSEsol", "program": "dft", "structure_from": "HSEsol", "calculation": "the dielectric response", "magnetic_order_of_its_ground_state": "ferrimagnetic", "qualified_as": {"refractive index": "of the electrons alone, at long wavelengths", "birefringence": "of the electrons alone, at long wavelengths; in size"}, "values": {"static permittivity": 15.2, "electronic permittivity": 5.6, "refractive index": 2.37, "birefringence": 0.172}, "details": {"static permittivity": "a mean over directions, with 17 along a, 12.7 along b and 15.9 along c of the calculated Imma cell", "electronic permittivity": "a mean over directions, with 5.75 along a, 5.93 along b and 5.12 along c of the calculated Imma cell", "refractive index": "a mean over directions, with 2.4 along a, 2.44 along b and 2.26 along c of the calculated Imma cell"}, "vCPU_hours": 197, "longest_run": "HSEsol DFPT permittivity and Born charges with their ground state (14 atoms, 72 k-points, spin-polarised): 5.8 h on 32 vCPUs (Intel Xeon)"}, {"method": "PBE0", "program": "dft", "structure_from": "PBE0", "calculation": "the dielectric response", "magnetic_order_of_its_ground_state": "ferrimagnetic", "qualified_as": {"refractive index": "of the electrons alone, at long wavelengths", "birefringence": "of the electrons alone, at long wavelengths; in size"}, "values": {"static permittivity": 15.5, "electronic permittivity": 5.4, "refractive index": 2.32, "birefringence": 0.156}, "details": {"static permittivity": "a mean over directions, with 17.3 along a, 12.8 along b and 16.3 along c of the calculated Imma cell", "electronic permittivity": "a mean over directions, with 5.53 along a, 5.7 along b and 4.97 along c of the calculated Imma cell", "refractive index": "a mean over directions, with 2.35 along a, 2.39 along b and 2.23 along c of the calculated Imma cell"}, "vCPU_hours": 86, "longest_run": "PBE0 DFPT permittivity and Born charges with their ground state (14 atoms, 72 k-points, spin-polarised): 2.4 h on 32 vCPUs (AMD EPYC)"}]}, "without_a_value": [{"methods": ["the dielectric response, on r²SCANh"], "why": "It ran, and gave no value of this that we count. Its report says: A magnet's response isn't set up here in r²SCANh."}, {"methods": ["the dielectric response, on r²SCAN0"], "why": "It ran, and gave no value of this that we count. Its report says: A magnet's response isn't set up here in r²SCAN0."}, {"methods": ["the dielectric response, on LDA"], "why": "Our set-up doesn't run it: A permittivity needs an insulator, and this crystal has no gap, or almost none. That goes by its ground state in LDA, and not by the real crystal."}, {"methods": ["the dielectric response, on PBEsol"], "why": "Our set-up doesn't run it: A permittivity needs an insulator, and this crystal has no gap, or almost none. That goes by its ground state in PBEsol, and not by the real crystal."}, {"methods": ["the dielectric response, on RPBE"], "why": "Our set-up doesn't run it: A permittivity needs an insulator, and this crystal has no gap, or almost none. That goes by its ground state in RPBE, and not by the real crystal."}, {"methods": ["the dielectric response, on revPBE"], "why": "Our set-up doesn't run it: A permittivity needs an insulator, and this crystal has no gap, or almost none. That goes by its ground state in revPBE, and not by the real crystal."}, {"methods": ["the dielectric response, on BLYP"], "why": "Our set-up doesn't run it: A permittivity needs an insulator, and this crystal has no gap, or almost none. That goes by its ground state in BLYP, and not by the real crystal."}, {"methods": ["the dielectric response, on revPBE+D3"], "why": "Our set-up doesn't run it: A permittivity needs an insulator, and this crystal has no gap, or almost none. That goes by its ground state in revPBE+D3, and not by the real crystal."}, {"methods": ["the dielectric response, on PBE"], "why": "Our set-up doesn't run it: A permittivity needs an insulator, and this crystal has no gap, or almost none. That goes by its ground state in PBE, and not by the real crystal."}, {"methods": ["the dielectric response, on PBE+D3"], "why": "Our set-up doesn't run it: A permittivity needs an insulator, and this crystal has no gap, or almost none. That goes by its ground state in PBE+D3, and not by the real crystal."}]}